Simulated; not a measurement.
{"formula": "Ti10Ni9Sb10", "space_group": "P1", "property": "relaxed structure and formation energy", "method": {"name": "r²SCAN", "program": "dft", "known_error": "On compounds other than oxides and halides in our tests, it missed measured formation enthalpies by 0.06 eV per atom and volumes by 1.6% on average. Its competing phases and elements may have used any of our builds. Put on one zero, their energies agreed within 0.13 meV per atom in nine of ten, but about one magnetic run in fifty ended in another state."}, "notes": ["A learned potential took the relaxation's first steps, and DFT finished it. No distortion of lower symmetry was looked for, except any that an order of spins or orbitals brings, so the crystal may be unstable against one.", "The values with spin–orbit coupling rest on a further run, with no atom moved and the spins started along c. All the others leave it out.", "The hull is built from a list of measured and predicted phases of these elements, in the same method. Most of those were relaxed by a learned potential and then loosely by DFT, which in a few left the potential's cell as it was.", "In our tests the cohesive energies of 22 transition metals missed by 0.4 eV per atom on average, and a compound carries its elements' errors in proportion.", "The states at the Fermi level are averaged over about 0.1 eV.", "A label such as Ti1 counts that element's sites, in the structure's order.", "The formation energy is relative to ω-Ti (lower in r²SCAN than its usual form), ferromagnetic fcc Ni and rhombohedral Sb.", "Our list of phases has no other structure of this formula, so none was compared.", "r²SCAN can give a metal moments that are too large, or that the real one lacks, and can choose the wrong order."], "values": {"formation_energy_eV_per_atom": -0.56, "energy_above_hull_meV_per_atom": 53, "cohesive_energy_eV_per_atom": 4.5, "band_gap_eV": 0.0, "states_at_fermi_level_per_eV_per_atom": 0.66, "unenhanced_sommerfeld_coefficient_mJ_per_K2_per_mol_of_atoms": 1.56, "density_g_per_cm3": 7.25, "volume_Å3_per_atom": 17.58, "magnetic_order": "antiferromagnetic", "kind_of_order_is_decided_in_this_method": true, "net_moment_μB_per_formula_unit": 0.0, "formation_energy_with_spin_orbit_eV_per_atom": -0.557, "band_gap_with_spin_orbit_eV": 0.0, "states_at_fermi_level_with_spin_orbit_per_eV_per_atom": 0.66, "dimensions_of_bonding": 3, "is_polar": true, "nearest_neighbours_Å": {"Ti–Ni": 2.49, "Ni–Sb": 2.51}, "neighbours": {"Ti1, Ti6, Ti7 and Ti9": "4 Ni at 2.52 to 2.56 Å and 6 Sb at 2.91 to 3.01 Å", "Ti2 and Ti8": "4 Ni at 2.49 to 2.54 Å and 6 Sb at 2.92 to 2.99 Å", "Ti3, Ti4 and Ti5": "3 Ni at 2.67 to 2.74 Å and 6 Sb at 2.78 to 3.12 Å", "Ti10": "3 Ni (1 at 2.64, 1 at 2.66 and 1 at 2.67 Å) and 6 Sb at 2.80 to 3.11 Å", "Ni1, Ni4, Ni7 and Ni8": "4 Sb at 2.51 to 2.58 Å and 4 Ti at 2.49 to 2.74 Å", "Ni2, Ni3, Ni5, Ni6 and Ni9": "4 Ti at 2.51 to 2.74 Å and 4 Sb at 2.53 to 2.60 Å", "Sb1, Sb2, Sb6 and Sb9": "3 Ni at 2.53 to 2.60 Å and 6 Ti at 2.78 to 3.03 Å", "Sb3, Sb5, Sb7, Sb8 and Sb10": "4 Ni at 2.51 to 2.57 Å and 6 Ti at 2.94 to 3.11 Å", "Sb4": "4 Ni (2 at 2.55 and 2 at 2.56 Å) and 6 Ti at 2.95 to 3.12 Å"}, "shortest_distances_of_other_pairs_Å": {"Ti–Ti": 3.65}, "lowest_mixture_of_other_formulas": [{"formula": "Ti3Ni4Sb4", "space_group": "I-42m", "share_of_atoms": 0.771, "formation_energy_eV_per_atom": -0.629, "structure_is_from": "OQMD"}, {"formula": "Ti10NiSb5", "space_group": "I422", "share_of_atoms": 0.206, "formation_energy_eV_per_atom": -0.568, "structure_is_by_analogy": true}, {"formula": "TiNi3", "space_group": "P6_3/mmc", "share_of_atoms": 0.023, "formation_energy_eV_per_atom": -0.465, "structure_is_from": "the Materials Project"}], "energy_above_that_mixture_meV_per_atom": 53}, "structure": {"cell": {"a": 7.226, "b": 8.316, "c": 9.296, "alpha": 102.94, "beta": 97.43, "gamma": 106.81}, "sites": [["Ti", "1a", 0, 0, 0], ["Ti", "1a", 0.0006, 0.4982, 0.9972], ["Ti", "1a", 0.1967, 0.9342, 0.4198], ["Ti", "1a", 0.2016, 0.3741, 0.4161], ["Ti", "1a", 0.3723, 0.2833, 0.7719], ["Ti", "1a", 0.3982, 0.7989, 0.8015], ["Ti", "1a", 0.6034, 0.1998, 0.2027], ["Ti", "1a", 0.6052, 0.7021, 0.2025], ["Ti", "1a", 0.8025, 0.5995, 0.6], ["Ti", "1a", 0.8365, 0.1062, 0.5951], ["Ni", "1a", 0.1523, 0.6747, 0.5532], ["Ni", "1a", 0.3492, 0.5805, 0.957], ["Ni", "1a", 0.3513, 0.071, 0.9544], ["Ni", "1a", 0.5543, 0.9717, 0.3488], ["Ni", "1a", 0.5583, 0.4775, 0.3488], ["Ni", "1a", 0.745, 0.8708, 0.751], ["Ni", "1a", 0.758, 0.3784, 0.7522], ["Ni", "1a", 0.9448, 0.7684, 0.1445], ["Ni", "1a", 0.9488, 0.276, 0.1451], ["Sb", "1a", 0.0979, 0.9478, 0.7024], ["Sb", "1a", 0.1038, 0.4489, 0.7001], ["Sb", "1a", 0.2976, 0.8513, 0.1077], ["Sb", "1a", 0.3025, 0.3494, 0.1007], ["Sb", "1a", 0.4968, 0.7499, 0.4994], ["Sb", "1a", 0.512, 0.2485, 0.5021], ["Sb", "1a", 0.692, 0.643, 0.8981], ["Sb", "1a", 0.6956, 0.1495, 0.8947], ["Sb", "1a", 0.9033, 0.0505, 0.2988], ["Sb", "1a", 0.913, 0.5532, 0.3027]], "relaxed_in": "r²SCAN", "before_relaxation": {"source": "a calculated one from the Open Quantum Materials Database", "space_group": "P1", "cell": {"a": 7.244, "b": 8.343, "c": 9.326, "alpha": 102.91, "beta": 97.38, "gamma": 106.82}, "sites": [["Ti", "1a", 0, 0, 0], ["Ti", "1a", 0.0007, 0.4979, 0.9969], ["Ti", "1a", 0.1938, 0.9354, 0.4192], ["Ti", "1a", 0.1975, 0.371, 0.4178], ["Ti", "1a", 0.3695, 0.2841, 0.7704], ["Ti", "1a", 0.3973, 0.7988, 0.8012], ["Ti", "1a", 0.6028, 0.1999, 0.204], ["Ti", "1a", 0.6054, 0.7024, 0.2034], ["Ti", "1a", 0.8021, 0.5998, 0.6005], ["Ti", "1a", 0.8382, 0.1081, 0.5939], ["Ni", "1a", 0.1517, 0.6768, 0.5534], ["Ni", "1a", 0.3497, 0.5782, 0.9565], ["Ni", "1a", 0.3518, 0.0731, 0.9542], ["Ni", "1a", 0.5508, 0.9718, 0.35], ["Ni", "1a", 0.5579, 0.4774, 0.3502], ["Ni", "1a", 0.7455, 0.8713, 0.7511], ["Ni", "1a", 0.7543, 0.3781, 0.7524], ["Ni", "1a", 0.9465, 0.7694, 0.1464], ["Ni", "1a", 0.9483, 0.2756, 0.1452], ["Sb", "1a", 0.0983, 0.95, 0.7023], ["Sb", "1a", 0.1026, 0.4496, 0.7003], ["Sb", "1a", 0.2979, 0.8511, 0.107], ["Sb", "1a", 0.3026, 0.3496, 0.1021], ["Sb", "1a", 0.496, 0.7498, 0.4998], ["Sb", "1a", 0.509, 0.2484, 0.503], ["Sb", "1a", 0.6926, 0.6439, 0.8989], ["Sb", "1a", 0.6951, 0.1495, 0.8945], ["Sb", "1a", 0.9009, 0.05, 0.2984], ["Sb", "1a", 0.9131, 0.5528, 0.3034]]}}, "run_times": {"relaxation_and_ground_state": ["The learned potential PET-OMat, first guess at the structure, which DFT may not use (29 atoms): 7 s on 4 vCPUs (AMD EPYC).", "r²SCAN single point (29 atoms, 24 k-points, spin-polarised): 27 min on 16 vCPUs (Intel Xeon).", "r²SCAN relaxation, 3 runs (spin-polarised): from 8.4 min (58 atoms, 40 k-points, 4 steps) to 47 min (58 atoms, 48 k-points, 5 steps) on 16 vCPUs (Intel Xeon), summing to 71 min.", "r²SCAN single point, 41 runs: from 51 s (29 atoms, 80 k-points, light settings) to 33 min (58 atoms, 144 k-points, spin-polarised) on 16 vCPUs (Intel Xeon), summing to 4.9 h.", "r²SCAN single point with band energies, 2 runs (58 atoms, 144 k-points, bands at 77 k-points, spin-polarised): 52 to 65 min each on 16 vCPUs (Intel Xeon).", "r²SCAN single point with density of states (58 atoms, 24 k-points, 192-point k-mesh for the density of states, spin-polarised): 11 min on 16 vCPUs (Intel Xeon).", "r²SCAN+SOC single point with density of states (58 atoms, 24 k-points, 192-point k-mesh for the density of states): 1.7 h on 16 vCPUs (Intel Xeon).", "Together these used 166 vCPU-hours."]}}